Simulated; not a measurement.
{"formula": "Ag2SiTe3", "space_group": "P2_1/c", "property": "spin–orbit splittings at the band edges", "method": {"name": "r²SCAN with spin–orbit coupling", "program": "dft", "known_error": "In our tests on 11 semiconductors with no atom heavier than tellurium, r²SCAN's split-off energies were typically 5% under the measured ones (in Carrier and Wei, arXiv:cond-mat/0403409), while its gaps are usually too narrow, and its spin splittings have had only one test against measurement (Sakano et al., arXiv:1205.3005)."}, "notes": ["The bands, and so the gap, were made self-consistent with spin–orbit coupling, with no atom moved.", "The crystal has an inversion, which with time reversal keeps every level twofold, so no band's spins are split.", "Coordinates of k are in the reciprocal axes of the conventional cell.", "The remaining notes are on the crystal's structure and ground state.", "r²SCAN+rVV10 puts Cu's and Ag's filled d levels too high, so such a compound's gap is typically 0.6 to 1.1 eV too narrow, and can close."], "structure": {"cell": {"a": 7.189, "b": 7.322, "c": 14.756, "beta": 117.59}, "sites": [["Ag", "4e", 0.0135, 0.1513, 0.3485], ["Ag", "4e", 0.2556, 0.5444, 0.763], ["Si", "4e", 0.3373, 0.6533, 0.5019], ["Te", "4e", 0.0153, 0.7381, 0.8479], ["Te", "4e", 0.3362, 0.1955, 0.0232], ["Te", "4e", 0.3885, 0.6933, 0.1614]], "relaxed_in": "r²SCAN+rVV10", "starting_structure": "a guess, made by putting other elements into another crystal's structure, and relaxing or resizing it with learned potentials"}, "values": {"r²SCAN_gap_without_the_coupling_eV": 0.78, "r²SCAN_gap_with_the_coupling_eV": 0.69, "valence_top_at": "Γ", "conduction_bottom_at": "near k = (0.32, 0.32, −0.34)", "valence_spin_splitting_meV": 0, "valence_spin_splitting_coefficient_α_eV_Å": 0, "conduction_spin_splitting_meV": 0, "conduction_spin_splitting_coefficient_α_eV_Å": 0}, "ground_state": {"method": "r²SCAN+rVV10", "program": "dft", "energy_above_hull_meV_per_atom": 15, "magnetic_order": "none"}, "notes_on_the_results": {"notes": ["Without the coupling, neither edge is a threefold level that lies clear of the other bands, so no split-off energy is given."]}, "run_times": {"this_property": ["r²SCAN single point (24 atoms, 18 k-points): 21 s on 4 vCPUs (AMD EPYC).", "r²SCAN single point (24 atoms, 75 k-points): 19 s on 16 vCPUs (AMD EPYC).", "r²SCAN single point with band energies, 3 runs (24 atoms, 36 k-points): from 19 s (bands at 15 k-points) to 39 s (bands at 74 k-points) on 16 vCPUs (AMD EPYC), summing to 83 s.", "r²SCAN+SOC single point with band energies (24 atoms, 24 k-points, with a search for the band edges over many further k-points): 49 s on 16 vCPUs (AMD EPYC).", "Together these used 42 vCPU-minutes."]}}